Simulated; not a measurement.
{"formula": "Ba3Zn2Sb2As2", "space_group": "C2/m", "property": "relaxed structure and formation energy", "method": {"name": "r²SCAN+rVV10", "program": "dft"}, "notes": ["A learned potential took the relaxation's first steps, and DFT finished it. No distortion of lower symmetry was looked for, except any that an order of spins or orbitals brings, so the crystal may be unstable against one.", "The values with spin–orbit coupling rest on a further run, with no atom moved. All the others leave it out.", "The hull is built from a list of measured and predicted phases of these elements, in the same method. Most of those were relaxed by a learned potential and then loosely by DFT, which in a few left the potential's cell as it was.", "A label such as Ba1 counts that element's sites, in the structure's order.", "The formation energy is relative to bcc Ba, hcp Zn, rhombohedral Sb and grey As.", "Our list of phases has no other structure of this formula, so none was compared."], "caution": "Some of these results are doubtful; see the notes after them.", "structure": {"cell": {"a": 17.066, "b": 4.557, "c": 7.674, "beta": 113.27}, "sites": [["Ba", "2a", 0, 0, 0], ["Ba", "4i", 0.1534, 0, 0.5946], ["Zn", "4i", 0.326, 0, 0.0356], ["Sb", "4i", 0.4917, 0, 0.3117], ["As", "4i", 0.2065, 0, 0.157]], "relaxed_in": "r²SCAN+rVV10", "before_relaxation": {"source": "a calculated one, made by putting other elements into a structure from the Materials Project or the Crystallography Open Database and relaxing it with the learned potential PET-OMat", "space_group": "C2/m", "cell": {"a": 17.232, "b": 4.683, "c": 7.766, "beta": 113.49}, "sites": [["Ba", "2a", 0, 0, 0], ["Ba", "4i", 0.152, 0, 0.6045], ["Zn", "4i", 0.3276, 0, 0.0378], ["Sb", "4i", 0.4949, 0, 0.3129], ["As", "4i", 0.2066, 0, 0.154]]}}, "values": {"formation_energy_eV_per_atom": -0.973, "energy_above_hull_meV_per_atom": 44, "cohesive_energy_eV_per_atom": 3.39, "band_gap_eV": 0.0, "states_at_fermi_level_per_eV_per_atom": 0.09, "unenhanced_sommerfeld_coefficient_mJ_per_K2_per_mol_of_atoms": 0.2, "density_g_per_cm3": 5.67, "volume_Å3_per_atom": 30.46, "magnetic_order": "none", "formation_energy_with_spin_orbit_eV_per_atom": -0.974, "band_gap_with_spin_orbit_eV": 0.0, "states_at_fermi_level_with_spin_orbit_per_eV_per_atom": 0.08, "dimensions_of_bonding": 3, "is_polar": false, "nearest_neighbours_Å": {"Zn–As": 2.55, "Zn–Sb": 2.78, "Ba–As": 3.24}, "neighbours": {"Ba1": "2 As at 3.24 Å and 4 Sb at 3.35 Å", "Ba2": "3 As (2 at 3.31 and 1 at 3.81 Å), 3 Zn (1 at 3.50 and 2 at 3.55 Å) and 4 Sb (2 at 3.58 and 2 at 3.64 Å) [1 more As at 4.04 Å]", "Zn": "3 As (1 at 2.55 and 2 at 2.65 Å) and 1 Sb at 2.78 Å [ZnAs₃Sb tetrahedron, angles 100 to 118°]", "Sb": "1 Zn at 2.78 Å, 1 Sb at 2.79 Å (Zn–Sb–Sb 116°) and 6 Ba (2 at 3.35, 2 at 3.58 and 2 at 3.64 Å)", "As": "3 Zn (1 at 2.55 and 2 at 2.65 Å) and 4 Ba (1 at 3.24, 2 at 3.31 and 1 at 3.81 Å)"}, "shortest_distances_of_other_pairs_Å": {"Zn–Zn": 3.33}, "lowest_mixture_of_other_formulas": [{"formula": "BaZn2As2", "space_group": "Pnma", "share_of_atoms": 0.333, "formation_energy_eV_per_atom": -0.846, "structure_is_from": "the Materials Project"}, {"formula": "Ba2Sb3", "space_group": "P2_1/c", "share_of_atoms": 0.222, "formation_energy_eV_per_atom": -1.057, "structure_is_from": "the Materials Project"}, {"formula": "Ba2ZnAs2", "space_group": "Ibam", "share_of_atoms": 0.222, "formation_energy_eV_per_atom": -1.173, "structure_is_from": "the Materials Project"}, {"formula": "Ba2ZnSb2", "space_group": "Ibam", "share_of_atoms": 0.222, "formation_energy_eV_per_atom": -1.075, "structure_is_from": "the Materials Project"}], "energy_above_that_mixture_meV_per_atom": 44}, "notes_on_the_results": {"notes": ["The states at the Fermi level are averaged over about 0.1 eV. Its bands overlap so little that this average may be what gives it most of them, so they and the Sommerfeld coefficient are only rough.", "Through its 2 As, Ba1 shares corners with 6 Ba (Ba–As–Ba 74 to 130°) and 6 Zn. Through its 3 As, Ba2 shares edges with 2 Ba and 1 Zn, and corners with 5 Ba (Ba–As–Ba 74 to 130°) and 7 Zn. Through its 3 As, Zn shares edges with 1 Ba and 2 Zn, and corners with 10 Ba and 2 Zn (Zn–As–Zn 118°). That count leaves out Sb.", "No moments survive from a start with parallel spins.", "It has no gap, as the valence and conduction bands overlap, by at least 0.13 eV.", "With spin–orbit coupling it has no gap, as the valence and conduction bands overlap by at least 0.09 eV. Without it there is none, as they overlap by at least 0.13 eV. The two overlaps come from different k-points, so a change in them needn't all be the coupling's.", "Its bands, in r²SCAN+rVV10, touch or overlap only slightly, and that functional can close a real gap."], "on_the_method": {"known_error": "On compounds with a large volume per atom in our tests, it missed measured formation enthalpies by 0.06 eV per atom and volumes by 1.7% on average. Its competing phases and elements may have used any of our builds. Put on one zero, their energies agreed within 0.13 meV per atom in nine of ten, but about one magnetic run in fifty ended in another state."}}, "run_times": {"relaxation_and_ground_state": ["The learned potential PET-MAD, first guess at the structure, which DFT may not use (9 atoms): 15 s on 4 vCPUs (AMD EPYC).", "r²SCAN+rVV10 single point, 2 runs (9 atoms): 14 s (135 k-points, light settings) and 18 s (36 k-points, spin-polarised) on 4 vCPUs (AMD EPYC).", "r²SCAN+rVV10 single point, 3 runs (9 atoms): from 8 s (135 k-points, spin-polarised, light settings) to 13 s (384 k-points) on 16 vCPUs (AMD EPYC), summing to 30 s.", "r²SCAN+rVV10 relaxation (9 atoms, 135 k-points, 6 steps): 15 s on 16 vCPUs (AMD EPYC).", "r²SCAN+rVV10 single point with band energies, 3 runs (9 atoms, 160 k-points): from 9 s (bands at 37 k-points) to 18 s (bands at 284 k-points) on 16 vCPUs (AMD EPYC), summing to 38 s.", "r²SCAN+rVV10 single point with density of states (9 atoms, 80 k-points, 640-point k-mesh for the density of states): 16 s on 16 vCPUs (AMD EPYC).", "r²SCAN+rVV10+SOC single point with density of states (9 atoms, 80 k-points, 640-point k-mesh for the density of states): 2.2 min on 16 vCPUs (AMD EPYC).", "r²SCAN+rVV10+SOC single point with band energies (9 atoms, 80 k-points, bands at 14 k-points): 17 s on 16 vCPUs (AMD EPYC).", "Together these used 70 vCPU-minutes."]}}